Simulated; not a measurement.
{"formula": "Ag3AsO4", "space_group": "R3c", "property": "Seebeck coefficient against doping and temperature", "of": {"carriers": "electrons"}, "method": {"name": "Boltzmann equation at a constant relaxation time, on r²SCAN's bands with spin–orbit coupling", "program": "The DFT code and BoltzTraP2 26.3.1", "known_error": "In our tests on 18 doped crystals with gaps under 1 eV in r²SCAN, it missed 76 measured coefficients by 24 μV/K in the median, and nine in ten by under 100."}, "notes": ["BoltzTraP2 interpolated the bands from 114 k-points that symmetry leaves distinct, and misses further points near the edges by about 1 meV.", "The undoped values hang on the gap, and the coefficient above all on the assumption that electrons and holes have the same relaxation time. At 300 K they hold only for a perfect crystal, since a real one's defects can outnumber so few carriers.", "Each mass is that of one parabolic band with as many electrons and the same conductivity or Seebeck coefficient. Those are of the electrons alone, and count the undoped crystal's own among them.", "The values without an axis are for grains of all orientations side by side.", "While one sign of carrier conducts, the coefficient depends on how the relaxation time changes with energy, and not on its length. The second set of values has scattering in proportion to the density of states, which in doped crystals missed measurements by more, nearly always falling short, and sometimes had the wrong sign.", "The highest power factor is sought among the dopings of 10¹⁷ to 10²¹ per cm³ that give the coefficient the carriers' own sign, and leave the Fermi level within 0.5 eV of the gap.", "Doping only moves the Fermi level in the static crystal's bands, which is crude at 10²¹ per cm³. Phonon drag and polarons are left out, and whether the crystal can be so doped or so heated isn't calculated.", "The remaining notes are on the crystal's structure and ground state.", "r²SCAN puts Cu's and Ag's filled d levels too high, so such a compound's gap is typically 0.8 to 1.5 eV too narrow, and can close."], "caution": "Some of these results are doubtful; see the notes after them.", "values": {"net_doping_per_cm3": [1e+18, 1e+19, 1e+20, 1e+21], "seebeck_coefficient_microvolt_per_K": {"300 K": [-389, -199, -60, null], "600 K": [-262, -258, -110, null], "900 K": [-199, -202, -146, null]}, "seebeck_coefficient_with_scattering_by_density_of_states_microvolt_per_K": {"300 K": [-343, -160, -40, null], "600 K": [-300, -229, -79, null], "900 K": [-212, -200, -110, null]}, "seebeck_coefficient_by_axis_microvolt_per_K": {"a": {"300 K": [-390, -200, -61, null], "600 K": [-254, -258, -112, null], "900 K": [-196, -200, -147, null]}, "c": {"300 K": [-387, -198, -59, null], "600 K": [-274, -258, -108, null], "900 K": [-204, -205, -143, null]}}, "conductivity_over_relaxation_time_1e18_per_ohm_m_s": {"300 K": [0.064, 0.64, 6.4, null], "600 K": [0.32, 0.73, 6.3, null], "900 K": [1.7, 1.9, 6.4, null]}, "conductivity_over_relaxation_time_by_axis_1e18_per_ohm_m_s": {"a": {"300 K": [0.057, 0.57, 5.7, null], "600 K": [0.29, 0.66, 5.7, null], "900 K": [1.5, 1.8, 5.8, null]}, "c": {"300 K": [0.08, 0.79, 7.6, null], "600 K": [0.39, 0.89, 7.5, null], "900 K": [2.0, 2.3, 7.6, null]}}, "undoped_seebeck_coefficient_microvolt_per_K": {"300 K": -414, "600 K": -252, "900 K": -198}, "undoped_seebeck_coefficient_with_scattering_by_density_of_states_microvolt_per_K": {"300 K": -617, "600 K": -310, "900 K": -214}, "undoped_seebeck_coefficient_by_axis_microvolt_per_K": {"a": {"300 K": -383, "600 K": -241, "900 K": -195}, "c": {"300 K": -462, "600 K": -267, "900 K": -204}}, "undoped_conductivity_over_relaxation_time_1e18_per_ohm_m_s": {"300 K": 0.0029, "600 K": 0.3, "900 K": 1.7}, "undoped_conductivity_over_relaxation_time_by_axis_1e18_per_ohm_m_s": {"a": {"300 K": 0.0026, "600 K": 0.27, "900 K": 1.5}, "c": {"300 K": 0.0034, "600 K": 0.35, "900 K": 2.0}}, "undoped_carriers_of_each_sign_per_cm3": {"300 K": 3.8e+16, "600 K": 4.1e+18, "900 K": 2.4e+19}, "fermi_level_above_the_conduction_band_bottom_eV": {"300 K": [-0.05, 0.02, 0.17, null], "600 K": [-0.07, -0.02, 0.16, null], "900 K": [-0.02, 0.0, 0.14, null]}, "conductivity_mass_in_electron_masses": {"300 K": [0.44, 0.44, 0.44, null], "600 K": [0.44, 0.44, 0.45, null], "900 K": [0.45, 0.45, 0.45, null]}, "seebeck_mass_in_electron_masses": {"300 K": [0.44, 0.44, 0.44, null], "600 K": [0.44, 0.44, 0.44, null], "900 K": [0.44, 0.44, 0.44, null]}, "highest_power_factor_over_relaxation_time_1e10_W_per_m_K2_s": {"300 K": 2.9, "600 K": 7.8, "900 K": 14}, "doping_at_that_power_factor_per_cm3": {"300 K": 3e+19, "600 K": 7e+19, "900 K": 1e+20}, "seebeck_coefficient_at_that_power_factor_microvolt_per_K": {"300 K": -133, "600 K": -132, "900 K": -127}, "gap_of_these_bands_eV": 0.37}, "structure": {"cell": {"a": 8.695, "c": 10.609}, "sites": [["Ag", "18b", 0.0305, 0.2667, 0], ["As", "6a", 0, 0, 0.237], ["O", "6a", 0, 0, 0.396], ["O", "18b", 0.2123, 0.0951, 0.1814]], "relaxed_in": "r²SCAN", "starting_structure": "a calculated one from the Alexandria database"}, "ground_state": {"method": "r²SCAN", "program": "dft", "energy_above_hull_meV_per_atom": 7, "magnetic_order": "none"}, "notes_on_the_results": {"notes": ["The undoped crystal's own electrons and holes change the coefficient by 10 μV/K or more up to 10¹⁹ per cm³ at 600 K and up to 10¹⁹ at 900 K, and the second set's often at heavier doping and lower temperature too. Those values hang on the gap, and on giving electrons and holes the same relaxation time. r²SCAN usually makes a gap too narrow. HSE06 gives these bands a gap of 1.40 eV.", "The bands have a gap of 0.37 eV, against a gap of 0.39 eV without spin–orbit coupling.", "Within 0.3 eV of their bottom, the conduction bands have minima at Γ (one valley).", "A null Seebeck coefficient at one doping is where the Fermi level would lie over 0.5 eV beyond the gap, which wasn't calculated.", "The remaining notes are on the crystal's structure and ground state.", "The crystal lies 7 meV per atom above another structure of this formula, one built by analogy with a form of Ag₃VO₄, in space group C2/c."]}, "run_times": {"this_property": ["r²SCAN+SOC single point with band energies, 3 runs (16 atoms, 108 k-points): from 30 s (bands at 18 k-points) to 51 s (bands at 108 k-points) on 16 vCPUs (Intel Xeon), summing to 2.0 min.", "BoltzTraP2, band interpolation and Boltzmann transport (16 atoms, 18 bands, 114 irreducible k-points): 4 s on 4 vCPUs (AMD EPYC).", "BoltzTraP2, band interpolation and search for valleys (16 atoms, 18 bands, 114 irreducible k-points): 2 s on 4 vCPUs (AMD EPYC).", "Together these used 33 vCPU-minutes."]}}